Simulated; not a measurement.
{"formula": "Ca3WO6", "space_group": "P2_1/c", "property": "relaxed structure and ground state", "method": {"name": "r²SCAN+D3", "program": "dft", "in_general": "The crystal is relaxed with density functional theory in a plane-wave PAW code, using r²SCAN+D3, with spin. That is r²SCAN, a meta-GGA functional, with the D3(BJ) correction for dispersion forces. DFT starts from a learned potential's guess (PET-MAD or PET-OMat) where that lies near the starting structure, and from the starting structure too where the guess goes far. A few collinear magnetic orders are tried wherever a moment survives, and the relaxation keeps the starting symmetry unless such an order lowers it. All this is at 0 K, for perfectly ordered crystals, without zero-point energy, spin–orbit coupling or a Hubbard U. D3 adds an attraction between pairs of atoms, whose strength goes by their elements and their numbers of neighbours. It is used with Becke–Johnson damping and without its three-body term. D4 has one, but its pair terms differ too, since they depend on charges and have other fitted numbers. In the binding between layers, chains or molecules, that difference outweighed the triples in about half of 38 crystals that we compared. For some elements the pairs' strength can change abruptly with the number of neighbours, which put steps of up to 75 meV per atom in the energies of their measured crystals as we scaled the cells. Such steps turned up with Cr, Mn, Fe, Co, Ni, Ge, Mo, Tc, Ru, Pd, In, Sn, W, Re, Tl and Pb, though seldom with some of them."}, "notes": ["The dispersion term of r²SCAN+D3 can change abruptly with an atom's number of neighbours. As we scaled measured crystals' cells, this put steps of up to 8 meV per atom in the energies of some with W. We didn't check this crystal or its elements' references for such a step. One could make its cell and energy wrong."], "values": {"volume_Å3_per_atom": 12.7, "density_g_per_cm3": 5.23, "formation_energy_eV_per_atom": -3.106, "band_gap_eV": 3.65, "least_direct_gap_eV": 3.87, "magnetic_order": "none"}, "structure": {"cell": {"a": 5.507, "b": 5.796, "c": 9.652, "beta": 124.47}, "sites": [["Ca", "2a", 0, 0, 0], ["Ca", "4e", 0.2268, 0.0595, 0.7437], ["W", "2d", 0.5, 0, 0.5], ["O", "4e", 0.1645, 0.1755, 0.4489], ["O", "4e", 0.2613, 0.7241, 0.4282], ["O", "4e", 0.3913, 0.0541, 0.2748]], "relaxed_in": "r²SCAN+D3", "starting_structure": "a measured one from the Crystallography Open Database", "before_relaxation": {"space_group": "P2_1/c", "cell": {"a": 5.552, "b": 5.81, "c": 9.728, "beta": 124.61}, "sites": [["Ca", "2a", 0, 0, 0], ["Ca", "4e", 0.2294, 0.0569, 0.7442], ["W", "2d", 0.5, 0, 0.5], ["O", "4e", 0.1676, 0.1755, 0.4505], ["O", "4e", 0.2641, 0.7248, 0.4306], ["O", "4e", 0.387, 0.0526, 0.2746]]}}, "measured": ["Measured at an unlisted temperature: a = 5.552 Å, b = 5.810 Å, c = 9.728 Å and β = 124.61° (Day et al., Journal of Solid State Chemistry, 2011; COD 1563081). The relaxed volume is 1.7% smaller. In the measured cell, the relaxed fractional coordinates put every atom within 0.03 Å of its measured place."], "notes_on_the_results": {"notes": ["Relaxed Ca₃WO₆: space group P2_1/c, 20 atoms in the primitive cell, 12.70 Å³ per atom, 5.23 g/cm³", "Neighbours: Ca1 has 6 O (2 at 2.26, 2 at 2.30 and 2 at 2.32 Å) [CaO₆ octahedron, angles 85 to 95°]. Ca2 has 8 O at 2.30 to 2.96 Å [1 more O at 3.37 Å]. W has 6 O (2 at 1.91 and 4 at 1.93 Å) [WO₆ octahedron]. O1 has 1 W at 1.91 Å and 4 Ca (2 at 2.26 to 2.33 and 2 at 2.68 to 2.75 Å). O2 has 1 W at 1.93 Å and 4 Ca (3 at 2.32 to 2.55 and 1 at 2.96 Å). O3 has 1 W at 1.93 Å and 3 Ca (2 at 2.30 and 1 at 2.37 Å). The shortest Ca–Ca distance is 3.21 Å and Ca–W 3.27 Å.", "Formation energy: −3.106 eV per atom, from fcc Ca (space group Fm-3m), bcc W (space group Im-3m) and O₂ molecules.", "Magnetism: no moments survive from a start with parallel spins.", "Band gap (r²SCAN+D3): 3.65 eV, indirect, from the zone-boundary point k = (0.5, 0, 0) to Γ. The least direct gap is 3.87 eV, at Γ. Here k is in the reciprocal axes of the conventional cell."]}, "run_times": {"this_calculation": ["r²SCAN+D3 single point (20 atoms, 36 k-points, spin-polarised): 16 s on 4 vCPUs (AMD EPYC).", "r²SCAN+D3 single point (20 atoms, 150 k-points): 7 s on 16 vCPUs (AMD EPYC).", "r²SCAN+D3 relaxation (20 atoms, 36 k-points, 5 steps): 5 s on 16 vCPUs (AMD EPYC).", "r²SCAN+D3 single point with band energies (20 atoms, 36 k-points, bands at 92 k-points): 11 s on 16 vCPUs (AMD EPYC).", "r²SCAN+D3 single point with band energies (20 atoms, 36 k-points, bands at 27 k-points): 11 s on 4 vCPUs (AMD EPYC).", "s-dftd3, D3 dispersion energies at several volumes (20 atoms): 1 s on 4 vCPUs (Intel Xeon).", "Together these used 8.0 vCPU-minutes."]}}